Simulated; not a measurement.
{"formula": "YZnSn2", "space_group": "P4/nmm", "property": "Raman spectrum", "method": {"name": "harmonic modes at Γ, from force constants by perturbation theory in r²SCAN", "program": "The DFT code, with our own scripts for the modes and their symmetries", "known_error": "In our tests on 8 metals, half of 23 measured Raman lines were met within 2.1%, but three were 13 to 15% off."}, "notes": ["The lines' areas aren't calculated.", "The k-points can move a metal's low modes far: in our tests a denser mesh raised one by half in one metal, and made a large imaginary one real in another.", "The values leave out spin–orbit coupling.", "The remaining notes are on the crystal's structure and ground state.", "r²SCAN puts grey tin, the reference for Sn, about 0.1 eV per atom too far below white tin, the metal (against the real difference in Mehl et al., arXiv:2010.07168). So a metal's formation energy can be about 0.1 eV too high for each Sn atom, as our fit to measured intermetallics also finds, with a wide scatter. That changes its energy above the hull only where elemental Sn is a competing phase."], "caution": "Some of these results are doubtful; see the notes after them.", "values": {"lines_allowed_by_symmetry": 8, "strongest_line_cm-1": null, "strongest_line_percent_of_area": null, "strongest_line_efficiency_1e-9_per_cm_per_sr": null, "total_efficiency_1e-9_per_cm_per_sr": null, "lines": [{"frequency_cm-1": 52, "symmetry": "Eg", "kinetic_energy_and_motion": "Sn 54%, Zn 28%, Y 18%"}, {"frequency_cm-1": 80, "symmetry": "B1g", "kinetic_energy_and_motion": "Sn 100%"}, {"frequency_cm-1": 101, "symmetry": "A1g", "kinetic_energy_and_motion": "Sn 100%"}, {"frequency_cm-1": 112, "symmetry": "Eg", "kinetic_energy_and_motion": "Sn 48%, Zn 31%, Y 21%"}, {"frequency_cm-1": 121, "symmetry": "Eg", "kinetic_energy_and_motion": "Sn 55%, Zn 25%, Y 20%"}, {"frequency_cm-1": 135, "symmetry": "A1g", "kinetic_energy_and_motion": "Y 100%"}, {"frequency_cm-1": 136, "symmetry": "B1g", "kinetic_energy_and_motion": "Zn 100%"}, {"frequency_cm-1": 181, "symmetry": "Eg", "kinetic_energy_and_motion": "Sn 43%, Y 42%, Zn 16%"}], "optical_modes_by_where_symmetry_allows_them": {"Raman": "2A1g + 2B1g + 4Eg", "infrared": "3A2u + 3Eu"}}, "structure": {"origin_choice": 2, "cell": {"a": 4.334, "c": 9.9}, "sites": [["Y", "2c", 0.25, 0.25, 0.2497], ["Zn", "2a", 0.75, 0.25, 0], ["Sn", "2b", 0.75, 0.25, 0.5], ["Sn", "2c", 0.25, 0.25, 0.8224]], "relaxed_in": "r²SCAN", "starting_structure": "a calculated one from the Materials Project"}, "ground_state": {"method": "r²SCAN", "program": "dft", "energy_above_hull_meV_per_atom": 32, "magnetic_order": "none"}, "notes_on_the_results": {"notes": ["In r²SCAN the crystal has no gap, so any laser would be in resonance.", "A separate calculation of its harmonic spectrum, by frozen waves, found no imaginary mode at its own wavevectors."]}, "run_times": {"this_property": ["r²SCAN DFPT Γ-point phonons with their ground state (8 atoms, 486 k-points): 4.8 min on 16 vCPUs (AMD EPYC)."]}}